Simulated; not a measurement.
{"formula": "FeCr2S4", "space_group": "Fd-3m", "property": "relaxed structure and ground state", "method": {"name": "AM05", "program": "VASP 6.6.1", "in_general": "The crystal is relaxed with density functional theory in VASP, a plane-wave PAW code, using AM05, a GGA functional, with spin. DFT starts from a learned potential's guess (PET-MAD or PET-OMat) where that lies near the starting structure, and from the starting structure too where the guess goes far. A few collinear magnetic orders are tried wherever a moment survives, and the relaxation keeps the starting symmetry unless such an order lowers it. All this is at 0 K, for perfectly ordered crystals, without zero-point energy, spin–orbit coupling, a Hubbard U or long-range dispersion forces. VASP gives the energies, forces and stresses, and our own optimiser moves the atoms and the cell, with the stress corrected for the finite cutoff.", "caveats": ["The ground state's runs didn't search the filling of the open d or f shell, so a state of lower energy, perhaps with a gap, may have been missed."]}, "values": {"volume_Å3_per_atom": 16.32, "density_g_per_cm3": 4.19, "band_gap_eV": 0.0, "magnetic_order": "ferrimagnetic", "net_spin_moment_μB_per_formula_unit": 2.02, "largest_atomic_spin_moment_μB": 2.69}, "structure": {"origin_choice": 2, "cell": {"a": 9.705}, "sites": [["Fe", "8a", 0.125, 0.125, 0.125], ["Cr", "16d", 0.5, 0.5, 0.5], ["S", "32e", 0.2572, 0.2572, 0.2572]], "relaxed_in": "AM05", "starting_structure": "a measured one from the Crystallography Open Database", "before_relaxation": {"space_group": "Fd-3m", "origin_choice": 2, "cell": {"a": 9.998}, "sites": [["Fe", "8a", 0.125, 0.125, 0.125], ["Cr", "16d", 0.5, 0.5, 0.5], ["S", "32e", 0.258, 0.258, 0.258]]}}, "measured": ["Measured at an unlisted temperature: a = 9.998 Å (Riedel et al., Journal of Solid State Chemistry, 1981; COD 9012149). The relaxed volume is 8.5% smaller. In the measured cell, the relaxed fractional coordinates put every atom within 0.02 Å of its measured place."], "notes_on_the_results": {"notes": ["Relaxed FeCr₂S₄: space group Fd-3m, 14 atoms in the primitive cell, 16.32 Å³ per atom, 4.19 g/cm³", "Neighbours: Fe has 4 S at 2.22 Å [FeS₄ tetrahedron]. Cr has 6 S at 2.36 Å [CrS₆ octahedron, angles 87 to 93°]. S has 1 Fe at 2.22 Å and 3 Cr at 2.36 Å. The shortest Cr–Cr distance is 3.43 Å.", "Elemental S couldn't be calculated in AM05, so there is no formation energy.", "Magnetism: ferrimagnetic, with a net moment of 2.02 μB per formula unit (μ₀M = 0.206 T). Spins are parallel out to 3.43 Å, and opposed in all of the Cr–Fe pairs at 4.02 Å and in none of the Fe–Fe pairs at 4.20 Å. The moments within atomic spheres, whose radii are about 0.4 of each atom's shortest bond and so grow with it, are Fe −2.69, Cr 2.41, S −0.09 μB.", "This is the lowest state found from ten collinear starts. On the structure relaxed from parallel spins, rougher runs with fewer k-points give the states these energies in meV per Fe or Cr atom, by the share of pairs that are opposed: this order (none of Cr–Cr at 3.43 Å, all of Cr–Fe at 4.02 Å and none of Fe–Fe at 4.20 Å), 0; half of Cr–Cr at 3.43 Å, 3/4 of Cr–Fe at 4.02 Å and none of Fe–Fe at 4.20 Å, +42; none of Cr–Cr at 3.43 Å, half of Cr–Fe at 4.02 Å and all of Fe–Fe at 4.20 Å, +61. Some spins of a parallel start turned over by themselves, so there is no relaxed parallel state to compare with. The list leaves out further states, from +65 up.", "Band gap (AM05): none, so it is a metal. The density of states at the Fermi level, averaged over about 0.1 eV, is 0.52 per eV per atom. Its spin polarisation is 91%, in favour of the majority spin."]}, "run_times": {"this_calculation": ["VASP, AM05 single point, 13 runs (14 atoms): from 40 s (5×5×5 k-mesh, light settings) to 4.4 min (6×6×6 k-mesh, spin-polarised) on 16 vCPUs, summing to 25 min.", "VASP, AM05 single point (28 atoms, 64 k-points, spin-polarised, light settings): 5.6 min on 32 vCPUs (Intel Xeon).", "The learned potential PET-OMat, finite-difference Hessian to precondition DFT's relaxation, 2 runs (14 atoms): 9 to 11 s each on 4 vCPUs (AMD EPYC).", "VASP, AM05 relaxation, 2 runs (14 atoms, 5×5×5 k-mesh, spin-polarised): 13 min (5 steps) and 29 min (19 steps) on 16 vCPUs (AMD EPYC).", "VASP, AM05 single point with band energies (14 atoms, 6×6×6 k-mesh, bands at 68 k-points, spin-polarised): 10 min on 16 vCPUs (AMD EPYC).", "Together these used 24 vCPU-hours."]}}